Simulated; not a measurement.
{"formula": "Pd3P2S8", "space_group": "P-3m1", "property": "point defect", "of": {"defect": "interstitial H"}, "method": {"name": "r²SCAN+rVV10 supercell at one k-point, searched from several starting structures in PBEsol, corrected for its size, and set against HSE06's band edges", "program": "VASP 6.6.1, with our DFT code for the band edges and the permittivity, and pydefect 0.10.1 for the correction", "known_error": "Hydrogen's levels were 0.07 eV from measured ones on average in eight semiconductors; formation energies were 0.5 eV off for Schottky and Frenkel pairs, nearly all in halides, and a like calculation of neutral oxygen vacancies was 0.8 eV off."}, "notes": ["Charges from +1 to −1 were calculated, in a supercell of 52 atoms whose images lie 10.0 Å apart. There, at one mean-value k-point, away from Γ, VASP relaxed 13 defect structures with PBEsol, and then, with r²SCAN+rVV10, the best at each charge that the defect held. A relaxation stops, often at its first step in the second functional, once it is predicted to gain under 4 meV more in the first or 8 meV in the second, and that gain is counted. One that runs out of steps may have up to 50 meV left. The size correction (after Kumagai and Oba) uses a static permittivity of 6.9 to 8.1 by axis.", "Only its likeliest places were calculated, so a lower one may have been missed. Only the nearest neighbours are listed, so longer bonds may be left out. In such a compound of Pd, HSE06's gap may be too wide as well as too narrow, and the levels' depths err with it. The edges' error also passes into the formation energies of charged states, and of those with a shallow or localised carrier.", "The remaining notes are on the crystal's structure and ground state.", "The gap in r²SCAN+rVV10 is typically 20 to 30% too narrow, by our tests."], "structure": {"cell": {"a": 6.882, "c": 7.242}, "sites": [["Pd", "3e", 0.5, 0, 0], ["P", "2d", "1/3", "2/3", 0.3333], ["S", "2d", "1/3", "2/3", 0.5972], ["S", "6i", 0.1794, 0.8206, 0.1872]], "relaxed_in": "r²SCAN+rVV10", "starting_structure": "a measured one from the Crystallography Open Database"}, "values": {"host_band_gap_eV": 2.6, "stable_charges": [1, -1], "further_charges_may_be_stable": true, "transition_levels": [{"charges": "+1/-1", "above_valence_band_eV": 1.79, "below_conduction_band_eV": 0.8}], "formation_energy_with_fermi_level_at_valence_band_top_eV": {"+1": -0.08, "0": 1.79, "-1": 3.5}, "formation_energy_with_fermi_level_in_mid_gap_eV": 1.22, "growth_for_these_energies": {"favours_the_defect": "most", "chemical_potentials_from_elements_at_0_K_eV": {"H": -0.71}, "in_equilibrium_with": ["H₂ gas at 1000 K and 1 bar"]}, "capture_of_a_carrier": {"charge_before": -1, "captures": "hole", "zero_phonon_line_eV": 1.71, "relaxation_energy_eV": 0.63, "mean_phonon_energy_meV": 28, "huang_rhys_factor": 22.6, "classical_barrier_to_nonradiative_capture_eV": 0.47, "emission_peak_if_radiative_eV": 1.09, "emission_width_at_300_K_eV": 0.44}}, "ground_state": {"method": "r²SCAN+rVV10", "program": "our DFT code", "energy_above_hull_meV_per_atom": 0, "magnetic_order": "none"}, "notes_on_the_results": {"notes": ["Aligned by the mean electrostatic potential, HSE06's valence-band top lies 0.57 eV below r²SCAN+rVV10's, and its conduction-band bottom 0.36 eV above r²SCAN+rVV10's, whose gap is 1.67 eV with the supercell's settings. Unless it is said below, a deep level stays put while those edges move, so its depth changes by that edge's shift.", "The level (+1/−1) takes more than one electron at once, but there the charge 0 lies 0.08 eV higher, so near that a negative U isn't shown.", "At a charge of +1, it has 1 S at 1.36 Å. At a charge of −1, it has 1 P at 1.40 Å.", "At a charge of −1 the defect can capture a hole from the valence-band top, which frees 1.71 eV. The atoms then move, by 5.0 amu^½ Å in mass-weighted distance, and give 0.63 eV to phonons, so the emission peaks at 1.09 eV. Of that relaxation, 0.03 eV is the correction for the cell's size, mostly for the ions' polarisation beyond it. The motion and its forces are only those within the cell. By the forces that set off that motion, the phonons' mean energy is 28 meV, and so the Huang–Rhys factor is 23. That makes the band 0.31 eV wide at half its height in the cold, and 0.44 eV at 300 K. The two states' parabolas cross 0.47 eV up, which is the classical barrier to capture without light. Any error in HSE06's gap passes into these energies. This capture is at the level (0/−1), 1.71 eV above the valence-band top and 0.88 eV below the conduction-band bottom. That isn't among the levels above, since the state at a charge of 0 misses being stable by 0.08 eV where it comes nearest. In that state, with one unpaired electron and 77% of the atoms' spin on two S, it has 1 P at 1.40 Å, and one S atom has moved 1.0 Å away from it. Stiff modes rule the phonons' mean energy, so the Huang–Rhys factor is a lower bound. In our tests in GaN, this method's emission peaks were 0.15 to 0.9 eV too low.", "H₂ is taken as no richer than at 1000 K and 1 bar, and all else is at 0 K. Steam and hydrogen's other gaseous compounds are counted only as solids at 0 K, so in a crystal that hydrogen reduces easily the true formation energy is higher. With the Fermi level less than 0.08 eV above the valence-band top its energy is below zero, so it would form until it had pushed the Fermi level back."]}, "run_times": {"this_property": ["Our DFT code, r²SCAN single point, 2 runs (13 atoms): 10 s (48 k-points) and 12 s (144 k-points) on 4 vCPUs (AMD EPYC).", "Our DFT code, r²SCAN single point with band energies, 3 runs (13 atoms): from 9 s (48 k-points, bands at 19 k-points) to 13 s (48 k-points, bands at 40 k-points) on 4 vCPUs (AMD EPYC), summing to 33 s.", "Our DFT code, HSE06 single point (13 atoms, 48 k-points): 34 s on 16 vCPUs (AMD EPYC).", "Our DFT code, r²SCAN DFPT Γ-point phonons, permittivity and Born charges with their ground state (13 atoms, 4×4×4 k-mesh, further k-points of its own for the field's response): 40 s on 16 vCPUs (AMD EPYC).", "pydefect, finite-size charge corrections, 21 runs: 2 s each on 4 vCPUs (Intel Xeon), summing to 42 s.", "Its runs, timed or not, include those on the perfect crystal, and any on an element, but not those behind its hull of competing phases."]}}